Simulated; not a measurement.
{"formula": "Cu2MgGeSe4", "space_group": "I-42m", "property": "refractive index and optical absorption", "method": {"name": "r²SCAN by independent particles, moved to HSE06's gap, without excitons, local fields, phonons or spin–orbit coupling", "program": "dft", "known_error": "In our tests on 54 crystals with direct gaps over 1.2 eV, it missed the refractive index measured below the gap by 3% on average, while Abbe numbers were about a quarter too high, and absorption near the edge was often only half the measured."}, "notes": ["The onsets share the error of HSE06's gap. In our tests on 80 compounds of Cu or Ag, HSE06 missed the measured gap by 0.35 eV on average, and was usually too narrow.", "The remaining notes are on the crystal's structure and ground state.", "r²SCAN puts Cu's and Ag's filled d levels too high, so such a compound's gap is typically 0.6 to 1.1 eV too narrow, and can close."], "caution": "Some of these results are doubtful; see the notes after them.", "values": {"refractive_index_at_long_wavelengths": 2.84, "electronic_permittivity": 8.09, "refractive_index_at_589_nm": 3.35, "refractive_index_at_589_nm_by_polarisation": {"across c": 3.28, "along c": 3.49}, "birefringence_at_long_wavelengths": 0.17, "birefringence_at_589_nm": 0.214, "abbe_number": null, "onset_of_direct_absorption_at_1_per_μm_eV": 1.25, "onset_above_band_gap_eV": 0.03, "onset_of_direct_absorption_at_10_per_μm_eV": 2.04, "direct_absorption_at_589_nm_per_μm": 12, "efficiency_of_an_ideal_solar_cell_0.5_μm_thick_by_direct_absorption_percent": 31.8}, "structure": {"cell": {"a": 5.719, "c": 11.061}, "sites": [["Cu", "4d", 0, 0.5, 0.25], ["Mg", "2a", 0, 0, 0], ["Ge", "2b", 0, 0, 0.5], ["Se", "8i", 0.2357, 0.2357, 0.3678]], "relaxed_in": "r²SCAN", "starting_structure": "a calculated one, made by putting other elements into a structure from the Materials Project or the Crystallography Open Database and relaxing it with the learned potential PET-OMat"}, "ground_state": {"method": "r²SCAN", "program": "dft", "energy_above_hull_meV_per_atom": 18, "magnetic_order": "none"}, "notes_on_the_results": {"notes": ["Every transition is moved up by 0.75 eV, which makes the least direct gap 1.22 eV, as in HSE06. That is also its band gap.", "The transition across r²SCAN's least direct gap, at Γ, is allowed: its Kane energy 2|p|²/m is 2.5 eV, as a mean over polarisations (3.7 across c and 0.00 along c). That is summed over the 2 transitions within about 0.03 eV of the lowest. Another strong transition lies only 0.11 eV higher, and isn't counted.", "Some polarisation reaches 1 per μm at 1.23 eV, and at 1.33 eV all of them do, a spread of 0.10 eV. By axis, it is first reached at 1.23 eV across c and 1.33 eV along c.", "Up to 8 eV, the mean ε₂, smoothed, has peaks of 6.0 at 2.5 eV, 4.7 at 3.3 eV, 9.2 at 4.9 eV and 9.8 at 7.4 eV.", "Light of 589 nm lies above the direct gap, so the index there is the real part of a complex one, which we haven't tested and which can change fast with the wavelength. The mean index doesn't rise from 656 nm to 486, where it is 3.24 and 2.79, so it has no Abbe number.", "Sunlight (AM1.5G) offers 39.2 mA/cm² above the band gap of 1.22 eV, of which a film 500 nm thick on a mirror, with no reflection at its front, absorbs 37.5. With only the radiative loss of a perfect absorber with that gap, a film's efficiency would be 31.8%. That is as uncertain as the absorption near the edge.", "The shift exceeds the gap that it corrects, so the strength of the absorption near the edge is uncertain."]}, "run_times": {"this_property": ["HSE06 single point with band energies (8 atoms, 75 k-points, bands at 1 k-point): 41 s on 16 vCPUs (AMD EPYC).", "r²SCAN single point with independent-particle optics, 2 runs (8 atoms, 200 k-points): 22 s (1 k-point for the optics, 11 empty bands) and 3.5 min (35 empty bands) on 4 vCPUs (AMD EPYC).", "Together these used 27 vCPU-minutes."]}}